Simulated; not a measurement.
{"formula": "LaHTe", "space_group": "P-6m2", "property": "refractive index and optical absorption", "method": {"name": "r²SCAN by independent particles, moved to HSE06's gap, without excitons, local fields, phonons or spin–orbit coupling", "program": "dft", "known_error": "In our tests on 54 crystals with direct gaps over 1.2 eV, it missed the refractive index measured below the gap by 3% on average, while Abbe numbers were about a quarter too high, and absorption near the edge was often only half the measured."}, "notes": ["If p, d or f levels of Te form a band edge, spin–orbit coupling mixes them, which can shrink the spread between polarisations. r²SCAN misplaces the f levels of La, so the transitions from or to them are unreliable.", "The onsets share the error of HSE06's gap. In our tests on 150 semiconductors to which it gave 1 to 4 eV, HSE06 missed the measured gap by 0.3 eV on average, and was up to about 1 eV too narrow in ionic ones.", "The remaining notes are on the crystal's structure and ground state.", "The gap in r²SCAN is typically 20 to 30% too narrow, by our tests.", "With spin–orbit coupling a gap in r²SCAN is usually too narrow, so it needn't be nearer the real one than the gap without."], "caution": "Some of these results are doubtful; see the notes after them.", "values": {"refractive_index_at_long_wavelengths": 2.81, "electronic_permittivity": 7.91, "refractive_index_at_589_nm": 3.09, "refractive_index_at_589_nm_by_polarisation": {"across c": 3.04, "along c": 3.19}, "birefringence_at_long_wavelengths": 0.128, "birefringence_at_589_nm": 0.147, "abbe_number": null, "onset_of_direct_absorption_at_1_per_μm_eV": 2.9, "onset_above_band_gap_eV": 0.44, "onset_of_direct_absorption_at_10_per_μm_eV": 3.19, "direct_absorption_at_589_nm_per_μm": 0, "efficiency_of_an_ideal_solar_cell_0.5_μm_thick_by_direct_absorption_percent": 4.7}, "structure": {"cell": {"a": 4.243, "c": 4.446}, "sites": [["La", "1a", 0, 0, 0], ["H", "1c", "1/3", "2/3", 0], ["Te", "1f", "2/3", "1/3", 0.5]], "relaxed_in": "r²SCAN", "starting_structure": "a calculated one from the Open Quantum Materials Database"}, "ground_state": {"method": "r²SCAN", "program": "dft", "energy_above_hull_meV_per_atom": 0, "magnetic_order": "none"}, "notes_on_the_results": {"notes": ["Every transition is moved up by 0.46 eV, which makes the least direct gap 2.89 eV, as in HSE06. The band gap in HSE06 is 2.46 eV, and without phonons nothing is absorbed between the two.", "The transition across r²SCAN's least direct gap, at Γ, is allowed: its Kane energy 2|p|²/m is 5.41 eV, as a mean over polarisations (8.1 across c and 0.00 along c). That is summed over the 2 transitions within about 0.03 eV of the lowest.", "Some polarisation reaches 1 per μm at 2.89 eV, and at 3.08 eV all of them do, a spread of 0.19 eV. By axis, it is first reached at 2.89 eV across c and 3.08 eV along c.", "Up to 10 eV, the mean ε₂, smoothed by 0.1 eV, has peaks of 14 at 4.2 eV, 11 at 5.8 eV and 4.3 at 9.2 eV.", "The mean index rises by 0.2782 from 656 to 486 nm, for an Abbe number of 7.5, which doesn't count, since with phonons the crystal would absorb some of that light across its indirect gap.", "Sunlight (AM1.5G) offers 6.7 mA/cm² above the band gap of 2.46 eV, of which a film 500 nm thick on a mirror, with no reflection at its front, absorbs 2.4 by direct transitions. With only the radiative loss of a perfect absorber with that gap, a film's efficiency would be 4.7%. With so indirect a gap a real film also absorbs with a phonon's help, as silicon does, and could be far more efficient.", "Spin–orbit coupling, which is left out, narrows the least direct gap by 0.21 eV, and may move the onsets by as much."]}, "run_times": {"this_property": ["HSE06 single point with band energies (3 atoms, 135 k-points, bands at 4 k-points): 8 s on 16 vCPUs (AMD EPYC).", "r²SCAN single point with independent-particle optics (3 atoms, 7×7×7 k-mesh, 40 bands, k·p interpolation between the k-points): 16 s on 4 vCPUs (Intel Xeon).", "r²SCAN single point with independent-particle optics (3 atoms, 7×7×7 k-mesh, 1 k-point for the optics, 18 empty bands): 4 s on 4 vCPUs (Intel Xeon).", "Together these used 3.5 vCPU-minutes."]}}